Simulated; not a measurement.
{"formula": "Rb2BaCaCl6", "space_group": "P2_1/c", "property": "spin–orbit splittings at the band edges", "method": {"name": "r²SCAN with spin–orbit coupling", "program": "dft", "known_error": "In our tests on 11 semiconductors with no atom heavier than tellurium, r²SCAN's split-off energies were typically 5% under the measured ones (in Carrier and Wei, arXiv:cond-mat/0403409), while its gaps are usually too narrow, and its spin splittings have had only one test against measurement (Sakano et al., arXiv:1205.3005)."}, "notes": ["The bands, and so the gap, were made self-consistent with spin–orbit coupling, with no atom moved.", "The crystal has an inversion, which with time reversal keeps every level twofold, so no band's spins are split.", "Coordinates of k are in the reciprocal axes of the conventional cell.", "The remaining notes are on the crystal's structure and ground state.", "The gap of a halide in r²SCAN+rVV10 is typically 25 to 35% too narrow, by our tests."], "values": {"r²SCAN_gap_without_the_coupling_eV": 6.14, "r²SCAN_gap_with_the_coupling_eV": 6.13, "valence_top_at": "zone-boundary point k = (0.5, 0, 0)", "conduction_bottom_at": "Γ", "valence_spin_splitting_meV": 0, "valence_spin_splitting_coefficient_α_eV_Å": 0, "conduction_spin_splitting_meV": 0, "conduction_spin_splitting_coefficient_α_eV_Å": 0}, "structure": {"cell": {"a": 7.516, "b": 8.002, "c": 13.178, "beta": 124.28}, "sites": [["Rb", "4e", 0.2775, 0.0746, 0.7512], ["Ba", "2a", 0, 0, 0], ["Ca", "2d", 0.5, 0, 0.5], ["Cl", "4e", 0.1531, 0.0376, 0.2651], ["Cl", "4e", 0.261, 0.6844, 0.0553], ["Cl", "4e", 0.3833, 0.211, 0.0598]], "relaxed_in": "r²SCAN+rVV10", "starting_structure": "a calculated one from the Alexandria database"}, "ground_state": {"method": "r²SCAN+rVV10", "program": "dft", "energy_above_hull_meV_per_atom": 47, "magnetic_order": "none"}, "notes_on_the_results": {"notes": ["Without the coupling, neither edge is a threefold level that lies clear of the other bands, so no split-off energy is given."]}, "run_times": {"this_property": ["r²SCAN single point (20 atoms, 18 k-points): 20 s on 4 vCPUs (Intel Xeon).", "r²SCAN single point (20 atoms, 75 k-points): 10 s on 16 vCPUs (Intel Xeon).", "r²SCAN single point with band energies, 2 runs (20 atoms, 18 k-points): 14 s (bands at 34 k-points) and 21 s (bands at 69 k-points) on 16 vCPUs (Intel Xeon).", "r²SCAN+SOC single point with band energies (20 atoms, 18 k-points, with a search for the band edges over many further k-points): 37 s on 16 vCPUs (Intel Xeon).", "Together these used 23 vCPU-minutes."]}}